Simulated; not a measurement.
{"reaction": "[WO₂F(OH)(H₂O)₂] + HF ⇌ [WO₂F₂(H₂O)₂] + H₂O", "what": "Exchange of hydroxide, oxide or water for HF, to give W(VI) with 2 × fluoride, at a net charge of 0", "ligand": {"name": "fluoride", "as_a_neutral_molecule": "HF", "SMILES_without_its_movable_protons,_and_with_its_donors_numbered": "[F-:1]"}, "about": "An equilibrium in water at 25 °C and infinite dilution, of the sort that decides what wet etches, cleans and polishes dissolve and keep in solution. A complex here has one central atom, and is given in its lowest form found, with whatever number of bound waters that has. Ions and ligands are crossed to fill series, so many of these species would really precipitate, polymerise or react further, or form too slowly to be seen, and none of that is considered.", "series": ["Exchange of hydroxide, oxide or water for HF, to give M(VI) with 2 × fluoride, at a net charge of 0", "Exchange of hydroxide, oxide or water for L, with a charge of 0, to give W(VI) with 2 × L, at a net charge of 0", "Exchange of hydroxide, oxide or water for HF, to give W(VI) with n × fluoride, at a net charge of 0", "Exchange of hydroxide, oxide or water for HF, to give W(VI) with 2 × fluoride, at a net charge of q"], "method": {"solvent": "There are two models of the water, both inside a continuum. The fuller one gives each solute 12 explicit outer waters, beyond any that are bound to its centre. The other has no outer waters. The continuum has no hydrogen bonds, and hydrates small or highly charged ions too weakly, so without outer waters a reaction that neutralises charge is often too favourable by many powers of ten.", "structures": "The learned potential OrbMol-v2, with a cheap continuum and corrections from DFT, searched the number of bound waters, the donors, the protons' places, the shape and the conformation. The lowest forms were then relaxed in B3LYP-D4 by PySCF, in C-PCM water with SMD's radii, with def2-SVP on H to F, def2-TZVP on heavier atoms (less the main groups' f functions), and diffuse functions on N, chalcogens and halogens. They were ranked by their free energy in ωB97M-V, the main method, less 8 kJ/mol for each bound water, which is our estimate of its gain from outer waters. The lowest was given outer waters, as were any close second and any likely form with one or two more bound waters, which may last only among outer ones. The lowest of those was then taken, by that method and the potential's vibrations, or by DFT's own where those were in doubt. It's used in every method. The model with no outer waters uses the form from which that cluster was begun, which needn't be its own lowest. Except under its clusters, a species is described below as it is with no outer waters.", "outer_waters": "The learned potential searched about 250 arrangements of the outer waters on that form, and B3LYP-D4 relaxed the whole of the likeliest cluster in which the solute keeps its protons and ligands. Its vibrations are from one-sided differences of DFT's forces, less the potential's estimate of their anharmonic error. A solute X has the chemical potential of X(H₂O)₁₂, less that of (H₂O)₁₂ at a twelfth of the liquid's concentration. One minimum so stands for the liquid's many arrangements. Bound waters may come off as it relaxes, which leaves more than 12 outer ones, and those further ones are subtracted at water's own chemical potential. The solute's conformation isn't searched again among the waters, so it may keep an inner hydrogen bond that they would really open. A free ligand, or an ion with only water's ligands, usually has the mean of two or three independent searches. Any CCSD(T) value with outer waters is ωB97M-V's, plus what CCSD(T) changes in the reaction without them, in which each proton is for this counted as H₃O⁺ less H₂O. There is none if a species has another form among the waters.", "free_energies": "All methods share the terms for nuclear motion: a rigid rotor with B3LYP-D4's unscaled harmonic vibrations, from differences of its forces, with Grimme's free-rotor entropy for modes under about 100 cm⁻¹. Small imaginary wavenumbers, which waters' nearly free turns often give, count as real. The terms include the spin's multiplicity and the symmetry number, which for a complex and its clusters is that of its donors on the nearest ideal polyhedron, halved if it's chiral and its ligand isn't. A linear complex has the whole molecule's, if that is larger. Other forms, conformers and orbital degeneracy aren't counted. Solutes are at 1 mol/L, and water is the pure liquid.", "stand_ins": "So it searched again, with a closed-shell element standing in for the centre, for the outer waters of [WO₂F(OH)(H₂O)₂], and for the outer waters of [WO₂F₂(H₂O)₂]. DFT relaxed both results with the real element, and the second was taken if it was clearly lower or a new form.", "energies": "Final energies are single points by PySCF, in the def2-TZVPD basis with density fitting, in SMD's continuum of water at 25 °C, with SMD18's radii for Br and I and at least 2 Å for each metal. Elements past Kr have def2's scalar-relativistic core potentials, and there is no other relativity, no spin–orbit coupling and no counterpoise correction. The second continuum is C-PCM, with 1.2 times the van der Waals radii (1.32 Å for H, and at least 2.4 Å for metals) and no surface tensions. The values in a vacuum are on the same structures. There most ions with two or more negative charges don't bind their last electrons, which only the basis holds in. CCSD(T) is a composite estimate of its basis limit in a vacuum, with ωB97M-V's solvation energy added: Hartree–Fock in quadruple zeta, MP2's correlation extrapolated from triple and quadruple zeta (both by PySCF), and Psi4's DLPNO-CCSD(T) less its local MP2 in triple zeta, with its normal cut-offs, but for a tight one on pairs and looser ones on triples. The bases are jun-cc-pV(n+d)Z for H, B to F and Al to Cl, cc-pwCVnZ for the d block, and aug-cc-pwCVnZ less its highest diffuse shell for the heavier p block, with core potentials from Cu on. The d block's outer cores and the heavier p block's d shells are correlated, and other cores are frozen. On 14 small reactions of ours, the local approximation was 0.014 eV (0.6% of their mean size) from canonical CCSD(T) on average, and at most 0.04 eV (3%), and bound every complex a little too weakly. The local approximation can err more for a metal's oxo ions than for other species. On seven such reactions it was within 0.04 eV of canonical CCSD(T) for four, and off by 1.0, 2.2 and 2.3 powers of ten for the rest, the last being for HMnO₄'s pKa with no outer waters, which it puts at −2.0 against the canonical −4.3 (about 50% off).", "water": "With outer waters, a water molecule's chemical potential is the step from (H₂O)₁₂ to (H₂O)₁₃, by the means of about 16 searches of each. Without them, it's that of one molecule in the continuum, at 55.34 mol/L.", "properties": "Charges, spins and Wiberg's bond orders are of ωB97M-V's orbitals in SMD, in intrinsic atomic orbitals that are built on the free atoms' Hartree–Fock orbitals. The frontier levels are that calculation's too, where the lowest empty one is often a diffuse state, and the dipole is about the centre of mass.", "tests": "Of 464 species that were searched again with twice the starts, 13 came out over 14 kJ/mol lower with outer waters, which is 2.5 powers of ten in a constant, and 13 as much higher. The largest fall was 25 kJ/mol. Of 925 searches of outer waters on ions that had several, 1 ended over 25 kJ/mol above their middle one, or the lower of two. Such a stray is left out, but wouldn't be noticed in a complex with a ligand, which nearly always has only one. In 189 reactions with no outer waters, ωB97M-V/def2-QZVPPD was 2.9 kJ/mol from the main method on average (4.2% of their free energies' mean size). In 189 reactions with no outer waters, ωB97M-V by Psi4 was 0.9 kJ/mol from the main method on average (1.3% of their free energies' mean size).", "runs": "The runs below include those on rival forms, whose warnings needn't apply to the forms that are used."}, "results": [{"model": "with 12 outer waters", "equation": "[WO₂F(OH)(H₂O)₂] + HF ⇌ [WO₂F₂(H₂O)₂] + H₂O", "known_error": "We found too few measured constants of this sort to check it. As a rough guide, this is the check of our binding constants. Against 553 binding constants that were measured, or follow from measured constants, ωB97M-V's values with 12 outer waters were 2.5 powers of ten off on average (50% of their mean size), with a mean error of +1.8.", "scatter": "Independent searches of one solute's outer waters scatter by about 6 kJ/mol, which here is a standard deviation of about 1.5 in the value.", "log₁₀ K of exchange": {"ωB97M-V": 4.1, "PBE0-D3(BJ)": 3.7, "r²SCAN-D4": 3.3, "CCSD(T)": 3.9}, "agreement": "The 4 methods agree in sign, and span 0.8, or 20% of ωB97M-V's value. They share the structures and the model of the water, whose errors aren't in that spread."}, {"model": "with no outer waters", "equation": "[WO₂F(OH)(H₂O)₂] + HF ⇌ [WO₂F₂(H₂O)₂] + H₂O", "known_error": "We found too few measured constants of this sort to check it. As a rough guide, this is the check of our binding constants. Against 553 binding constants that were measured, or follow from measured constants, ωB97M-V's values with no outer waters were 9.3 powers of ten off on average (185% of their mean size), with a mean error of +9.3.", "log₁₀ K of exchange": {"ωB97M-V": 5.4, "PBE0-D3(BJ)": 4.9, "r²SCAN-D4": 5.7, "LC-ωPBE-D3(BJ)": 5.7, "CCSD(T)": 5.1}, "agreement": "The 5 methods agree in sign, and span 0.8, or 15% of ωB97M-V's value. They share the structures and the model of the water, whose errors aren't in that spread.", "in_another_continuum": {"ωB97M-V in C-PCM": 5.2}}], "free_energy's_parts_kJ_per_mol": {"ωB97M-V energy in a vacuum": -64.4, "ωB97M-V SMD solvation": 20.7, "B3LYP-D4 nuclear motion, with spin and symmetry": 12.9, "total with no outer waters": -30.8, "ωB97M-V change to the model with outer waters": 7.2, "total with 12 outer waters": -23.6}, "species": [{"species": "[WO₂F(OH)(H₂O)₂]", "spin": "singlet", "coordination_number": 6, "shape": "distorted octahedral", "opposite_each_other": ["F and OH", "H₂O and O", "H₂O and O"], "bonds_to_the_centre": [{"donor": "F", "B3LYP-D4_lengths_Å": [1.933], "ωB97M-V_bond_orders": [0.58]}, {"donor": "O", "B3LYP-D4_lengths_Å": [1.73, 1.733], "ωB97M-V_bond_orders": [1.69, 1.66]}, {"donor": "OH", "B3LYP-D4_lengths_Å": [1.921], "ωB97M-V_bond_orders": [0.8]}, {"donor": "H₂O", "B3LYP-D4_lengths_Å": [2.318, 2.351], "ωB97M-V_bond_orders": [0.22, 0.2]}], "ωB97M-V_charges_e": {"W": 2.1, "F": -0.57, "O, on average": -0.71, "OH": -0.41, "H₂O, on average": 0.15}, "most_positive_proton": {"on": "O", "ωB97M-V_charge_e": 0.44, "B3LYP-D4_bond_length_Å": 0.972}, "ωB97M-V_levels_eV": {"highest filled": -10.889, "lowest empty": 0.642}, "ωB97M-V_dipole_D": 14.79, "ωB97M-V_SMD_solvation_energy_kJ_per_mol": -184.7, "CCSD_T1_diagnostic": 0.0208, "B3LYP-D4_zero_point_energy_kJ_per_mol": 185.5, "symmetry_number": 1, "searched": {"relaxations by the learned potential": 264, "constitutions ranked by DFT": 11, "forms that DFT began to relax": 6}, "its_clusters_with_outer_waters": [{"hydrogen_bonds_given_to_the_outer_waters": 5, "hydrogen_bonds_taken_from_them": 6, "ωB97M-V_charge_on_them_e": 0.12, "B3LYP-D4_bonds_to_the_centre_Å": {"F": [1.927], "O": [1.737, 1.754], "OH": [1.917], "H₂O": [2.216, 2.34]}, "ωB97M-V_chemical_potential_less_that_with_no_outer_waters_kJ_per_mol": -0.8}]}, {"species": "HF", "spin": "singlet", "most_positive_proton": {"on": "F", "ωB97M-V_charge_e": 0.511, "B3LYP-D4_bond_length_Å": 0.936}, "ωB97M-V_most_negative_donor's_charge_e": -0.51, "ωB97M-V_levels_eV": {"highest filled": -14.327, "lowest empty": 2.126}, "ωB97M-V_dipole_D": 2.17, "ωB97M-V_SMD_solvation_energy_kJ_per_mol": -17.9, "CCSD_T1_diagnostic": 0.01, "B3LYP-D4_zero_point_energy_kJ_per_mol": 23.4, "symmetry_number": 1, "searched": {"relaxations by the learned potential": 88, "constitutions ranked by DFT": 1, "forms that DFT began to relax": 1}, "its_clusters_with_outer_waters": [{"hydrogen_bonds_given_to_the_outer_waters": 1, "hydrogen_bonds_taken_from_them": 2, "ωB97M-V_charge_on_them_e": 0.17, "ωB97M-V_chemical_potential_less_that_with_no_outer_waters_kJ_per_mol": -12.1}, {"hydrogen_bonds_given_to_the_outer_waters": 1, "hydrogen_bonds_taken_from_them": 1, "ωB97M-V_charge_on_them_e": 0.16, "ωB97M-V_chemical_potential_less_that_with_no_outer_waters_kJ_per_mol": -9.1}, {"hydrogen_bonds_given_to_the_outer_waters": 1, "hydrogen_bonds_taken_from_them": 2, "ωB97M-V_charge_on_them_e": 0.17, "ωB97M-V_chemical_potential_less_that_with_no_outer_waters_kJ_per_mol": -8.6}]}, {"species": "[WO₂F₂(H₂O)₂]", "spin": "singlet", "coordination_number": 6, "shape": "distorted octahedral", "opposite_each_other": ["F and F", "H₂O and O", "H₂O and O"], "bonds_to_the_centre": [{"donor": "F", "B3LYP-D4_lengths_Å": [1.911, 1.913], "ωB97M-V_bond_orders": [0.63, 0.62]}, {"donor": "O", "B3LYP-D4_lengths_Å": [1.725, 1.725], "ωB97M-V_bond_orders": [1.71, 1.72]}, {"donor": "H₂O", "B3LYP-D4_lengths_Å": [2.291, 2.327], "ωB97M-V_bond_orders": [0.23, 0.21]}], "ωB97M-V_charges_e": {"W": 2.15, "F, on average": -0.55, "O, on average": -0.68, "H₂O, on average": 0.16}, "most_positive_proton": {"on": "O", "ωB97M-V_charge_e": 0.445, "B3LYP-D4_bond_length_Å": 0.973}, "ωB97M-V_levels_eV": {"highest filled": -11.075, "lowest empty": 0.6}, "ωB97M-V_dipole_D": 12.8, "ωB97M-V_SMD_solvation_energy_kJ_per_mol": -151.1, "CCSD_T1_diagnostic": 0.0206, "B3LYP-D4_zero_point_energy_kJ_per_mol": 157.2, "symmetry_number": 2, "searched": {"relaxations by the learned potential": 264, "constitutions ranked by DFT": 15, "forms that DFT began to relax": 6}, "other_forms": [{"form": "[WOF₂(OH)₂(H₂O)]", "spin": "singlet", "shape": "octahedral", "donors": {"F": 2, "H₂O": 1, "OH": 2, "O": 1}, "free_energy_above_it_with_no_outer_waters_kJ_per_mol": {"ωB97M-V": 4.7, "PBE0-D3(BJ)": 3.3, "r²SCAN-D4": 0.8, "LC-ωPBE-D3(BJ)": 2.3}}], "B3LYP-D4_harmonic_wavenumbers_cm⁻¹": "96 120 144 165 176 205 210 217 273 286 295 308 352 388 450 581 593 627 632 914 991 1581 1588 3735 3740 3809 3813", "B3LYP-D4_atoms_Å": "W 0.000 0.000 0.000; F 1.276 1.212 -0.751; F -0.961 -0.673 1.509; O -1.349 0.437 -0.983; O 0.557 -1.479 -0.690; O -0.210 1.850 1.336; O 1.733 -0.272 1.529; H -0.435 1.731 2.274; H 0.491 2.523 1.305; H 2.555 -0.640 1.163; H 1.996 0.497 2.063", "forms_compared_with_outer_waters": {"about": "Each is from its own search, and as DFT left it. Their free energies are by ωB97M-V and the learned potential's vibrations, and are unsure by about 10 kJ/mol. ", "forms": [{"form": "[WO₂F₂(H₂O)₂]", "spin": "singlet", "shape": "octahedral", "donors": {"F": 2, "O": 2, "H₂O": 2}, "free_energy_kJ_per_mol": 0}, {"form": "[WOF₂(OH)₂(H₂O)]", "spin": "singlet", "shape": "octahedral", "donors": {"F": 2, "H₂O": 1, "OH": 2, "O": 1}, "free_energy_kJ_per_mol": 17}]}, "its_clusters_with_outer_waters": [{"hydrogen_bonds_given_to_the_outer_waters": 4, "hydrogen_bonds_taken_from_them": 3, "ωB97M-V_charge_on_them_e": 0.24, "B3LYP-D4_bonds_to_the_centre_Å": {"F": [1.914, 1.916], "O": [1.738, 1.74], "H₂O": [2.189, 2.255]}, "ωB97M-V_chemical_potential_less_that_with_no_outer_waters_kJ_per_mol": -12.5}], "the_first_cluster's_B3LYP-D4_atoms_Å": "W 0.000 0.000 0.000; F 1.723 0.706 -0.452; F -1.411 -0.542 1.174; O -0.910 1.107 -0.984; O 0.045 -1.452 -0.957; O 0.202 1.422 1.651; O 1.262 -1.170 1.458; H 0.032 1.096 2.592; H 0.996 2.034 1.678; H 1.946 -1.750 1.012; H 1.699 -0.793 2.273; O 4.267 1.200 2.385; H 3.643 1.875 2.035; H 4.470 0.594 1.634; O 2.495 -0.319 3.669; H 2.942 -1.051 4.121; H 3.215 0.255 3.279; O 4.900 -0.671 0.451; H 4.901 -0.341 -0.460; H 4.285 -1.438 0.440; O -1.602 -1.777 4.204; H -1.133 -2.433 3.633; H -1.621 -2.177 5.086; O -0.091 0.548 4.107; H 0.837 0.231 4.156; H -0.641 -0.272 4.152; O 3.065 -2.795 0.404; H 2.884 -3.571 0.999; H 2.835 -3.087 -0.491; O 2.154 4.082 -0.801; H 2.403 5.014 -0.889; H 1.177 4.055 -0.972; O 2.274 -4.754 2.104; H 2.768 -4.794 2.937; H 1.405 -4.346 2.337; O -0.114 -3.367 2.476; H 0.346 -2.549 2.180; H -0.607 -3.636 1.664; O 2.308 3.034 1.663; H 2.303 3.482 0.771; H 2.238 3.746 2.317; O -0.543 3.864 -1.200; H -0.734 2.904 -1.105; H -1.024 4.285 -0.470; O -1.253 -3.807 -0.014; H -0.792 -3.051 -0.433; H -0.908 -4.591 -0.469"}], "run_times": ["a search by a learned potential (OrbMol-v2, with a cheap continuum), with single points by B3LYP-D4 in C-PCM water in PySCF, 4 runs (2 to 15 atoms): 18 to 130 s each on 8 vCPUs (AMD EPYC).", "relaxation of the likeliest forms by B3LYP-D4 in C-PCM water, in PySCF, 3 runs (11 to 12 atoms): 109 to 301 s each on 8 vCPUs (AMD EPYC, Intel Xeon).", "a search by a learned potential (OrbMol-v2, with a cheap continuum), with single points and forces by B3LYP-D4 in C-PCM water in PySCF, 2 runs (14 to 15 atoms): 149 to 191 s each on 8 vCPUs (AMD EPYC).", "relaxation of the likeliest forms by B3LYP-D4 in C-PCM water, in PySCF, 2 runs (2 to 3 atoms): 16 to 17 s each on 4 vCPUs (AMD EPYC).", "vibrations by B3LYP-D4 in C-PCM water, in PySCF, 6 runs (2 to 12 atoms): 5 to 356 s each on 4 vCPUs (AMD EPYC).", "def2-TZVPD single points in PySCF, in four functionals in SMD water, and in ωB97M-V also in C-PCM and a vacuum, 10 runs (2 to 12 atoms): 9 to 319 s each on 4 vCPUs (AMD EPYC).", "a search for forms with more bound waters by a learned potential (OrbMol-v2, with a cheap continuum), with single points by B3LYP-D4 in C-PCM water in PySCF, 2 runs (14 to 15 atoms): 34 to 49 s each on 8 vCPUs (AMD EPYC).", "a search of outer waters by a learned potential (OrbMol-v2, with a cheap continuum), 6 runs (38 to 48 atoms): 374 to 841 s each on 32 vCPUs (AMD EPYC, Intel Xeon).", "relaxation with outer waters by B3LYP-D4 in C-PCM water, in PySCF, 9 runs (38 to 48 atoms): 313 to 1,238 s each on 16 vCPUs (AMD EPYC, Intel Xeon).", "a search of outer waters by a learned potential (OrbMol-v2, with a cheap continuum), with a closed-shell stand-in for the centre, 3 runs (47 to 48 atoms): 715 to 1,485 s each on 32 vCPUs (AMD EPYC, Intel Xeon).", "vibrations with outer waters by B3LYP-D4 in C-PCM water, in PySCF, 7 runs (38 to 48 atoms): 856 to 1,810 s each on 32 vCPUs (AMD EPYC).", "def2-TZVPD single points in PySCF, in three functionals in SMD water, 3 runs (47 to 48 atoms): 1,007 to 1,055 s each on 16 vCPUs (AMD EPYC).", "def2-TZVPD single points in PySCF, in three functionals in SMD water, 3 runs (38 atoms): 551 to 857 s each on 8 vCPUs (AMD EPYC, Intel Xeon)."]}